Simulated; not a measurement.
{"formula": "LiNd4AuO8", "space_group": "Cmmm", "property": "refractive index and optical absorption", "method": {"name": "r²SCAN by independent particles, moved to HSE06's gap, without excitons, local fields, phonons or spin–orbit coupling", "program": "our DFT code", "known_error": "We have no test with 4f electrons held in the core, and in our tests on 54 other crystals with direct gaps over 1.2 eV, it missed the refractive index measured below the gap by 3% on average."}, "notes": ["If p, d or f levels of Au form a band edge, spin–orbit coupling mixes them, which can brighten a weak or forbidden transition, though not one that parity forbids, and can shrink the spread between polarisations. The 4f electrons of Nd are held in the core, so every transition from or to them is missing, and the real crystal can absorb light below these onsets.", "If this gap lies between the filled and the empty d levels of Au, excitations within that shell can absorb light far below it.", "The onsets share the error of HSE06's gap. In our one test on a compound with trivalent Cu, Ag or Au, the mixed-valent AgO, HSE06's gap was a few tenths of an eV narrower than the measured one, though it often overstates other metals' gaps between d levels.", "Coordinates of k are in the reciprocal axes of the conventional cell.", "The remaining notes are on the crystal's structure and ground state.", "Nd is calculated as trivalent, with its 4f electrons held in the core, so their moment and levels are left out. Its PAW file is pslibrary's, regenerated with an added f projector that was set by agreement with VASP.", "The gap in r²SCAN is usually too narrow, but the 4f levels that are left out, above all Pr's and Tb's, can really lie inside a wide gap, and make the real one narrower still.", "The ground state's values with spin–orbit coupling are our DFT code's without it, plus the changes that VASP finds in r²SCAN, since our DFT code can't add it with our PAW files that hold 4f electrons in the core."], "structure": {"cell": {"a": 5.677, "b": 12.179, "c": 5.677}, "sites": [["Li", "2a", 0, 0, 0], ["Nd", "4i", 0, 0.3503, 0], ["Nd", "4j", 0, 0.1502, 0.5], ["Au", "2c", 0.5, 0, 0.5], ["O", "8m", 0.25, 0.25, 0.2494], ["O", "8o", 0.2504, 0, 0.2506]], "relaxed_in": "r²SCAN", "starting_structure": "a calculated one, made by putting other elements into a structure from the Materials Project or the Crystallography Open Database and relaxing it with the learned potential PET-OMat"}, "values": {"refractive_index_at_long_wavelengths": 2.08, "electronic_permittivity": 4.31, "refractive_index_at_589_nm": 2.12, "refractive_index_at_589_nm_by_polarisation": {"along a": 2.18, "along b": 2.0, "along c": 2.18}, "birefringence_at_long_wavelengths": 0.164, "birefringence_at_589_nm": 0.185, "abbe_number": 33, "onset_of_direct_absorption_at_1_per_μm_eV": 4.26, "onset_above_band_gap_eV": 0.8, "onset_of_direct_absorption_at_10_per_μm_eV": 4.99, "direct_absorption_at_589_nm_per_μm": 0, "efficiency_of_an_ideal_solar_cell_0.5_μm_thick_by_direct_absorption_percent": 0.2}, "ground_state": {"method": "r²SCAN", "program": "our DFT code", "energy_above_hull_meV_per_atom": 0, "magnetic_order_without_4f_moments": "none"}, "notes_on_the_results": {"notes": ["Every transition is moved up by 1.28 eV, which makes the least direct gap 3.46 eV, as in HSE06. That is also its band gap.", "The transition across r²SCAN's least direct gap, at the zone-boundary point k = (0.5, 0.5, 0.5), is forbidden or nearly so: its Kane energy 2|p|²/m is under 0.01 eV. The first transition at that point whose mean Kane energy is 1 eV or more lies 2.84 eV higher.", "Direct absorption that is under 1 per μm, but can still matter in a thick piece, begins at the least direct gap of 3.46 eV.", "Some polarisation reaches 1 per μm at 4.22 eV, and at 4.45 eV all of them do, a spread of 0.23 eV. By axis, it is first reached at 4.23 eV along a, 4.45 eV along b and 4.22 eV along c.", "Up to 10 eV, the mean ε₂, smoothed by 0.1 eV, has peaks of 3.9 at 6.3 eV, 5.1 at 7.7 eV and 6.6 at 9.3 eV.", "In hindsight, the test on AgO probably shows no error of HSE06's."]}, "run_times": {"this_property": ["Our DFT code, HSE06 single point with band energies (14 atoms, 48 k-points, bands at 2 k-points): 2.0 min on 16 vCPUs (Intel Xeon).", "Our DFT code, r²SCAN single point with independent-particle optics, 2 runs (14 atoms, 96 k-points): 21 s (1 k-point for the optics, 41 empty bands) and 4.9 min (63 empty bands, k·p interpolation between the k-points) on 4 vCPUs (Intel Xeon).", "Together these used 53 vCPU-minutes."]}}